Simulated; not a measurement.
{"material": "amorphous La₀.₇Er₀.₃O₁.₅ on Si", "family": "amorphous insulators on silicon, germanium and other cubic channels", "design": {"channel": "Si", "host": "La", "guest": "Er", "share": 0.3, "nitrogen": 0}, "what": "one cell of amorphous La₀.₇Er₀.₃O₁.₅", "formula": "Er11La25O54", "method": "Quenched from the melt with the learned potential PET-MAD, which also gave the vibrations, and relaxed with its cell in r²SCAN (our DFT code). The gap with vibrations is from one snapshot, so its difference from the gap at rest is noisy. A gap is at Γ. It passes over one filled level for every 20 anions, and up to as many empty ones that are spread over fewer than ten atoms. The optical permittivity is from r²SCAN in VASP.", "check_against_measurements": {"summary": "This method failed its check, against internal photoemission from one group on 12 channels and photoemission from seven groups on silicon. Between channels, a change in the insulator's conduction edge over the channel's valence edge was 0.68 eV off (root mean square), where 0.5 was allowed and predicting no change gives 0.70. A change of insulator was 0.69 eV off for electrons, against 0.64, and 0.87 for holes, against 0.92. Without silica, both were about twice as far off as predicting no change. Against internal photoemission, the conduction edges of insulators other than silica lay 0.5 eV too low on silicon, on average, and 0.5 eV too high on germanium. Barriers for holes were 0.7 eV too high on average, and Al₂O₃'s and HfO₂'s on silicon 0.9 to 2.3 eV too high. Nine of the alloy channels weren't compared, SiGe among them. The channel's gap, which the barrier for electrons subtracts, is unchecked, as are the density, the permittivity and the bonds.", "properties": {}}, "known_limit": "Where our DFT code holds a lanthanide's 4f shell in the core, it uses pslibrary's PAW files with an added f projector. That projector was set by agreement with VASP, so a repeat in VASP isn't wholly independent.", "caveats": ["The learned potential treated Er as Y. DFT has Er with its 4f shell in the core, so the edges leave out any 4f levels.", "By our own rule, a cell is partly crystallised if its cations' strongest Bragg peak is over half a perfect crystal's. Glassy ones have 0.15 to 0.4 of it, and some lie between.", "The hybrid's gaps of these glasses can miss those of real films by about 2 eV either way. Silica's is 9.9 eV against a measured 8.9 (Afanas'ev and Stesmans, 2000)."], "quench_ps": 13.8, "partly_crystallised": false, "density_g_cm3": 6.79, "optical_permittivity_zz": 4.047, "gap_ev": {"r2scan": 3.768, "hse06": 4.74, "dielectric_dependent_pbe0": 5.455, "dielectric_dependent_pbe0_with_vibrations": 4.901}, "cations": {"Er": {"anions_around": 5.636, "median_bond_angstrom": 2.238}, "La": {"anions_around": 6.32, "median_bond_angstrom": 2.47}}, "largest_force_left_ev_angstrom": 0.088, "structure_from_learned_potential": {"lattice_angstrom": [[11.509, 0.0, 0.0], [0.0, 11.509, 0.0], [0.0, 0.0, 11.509]], "sites_fractional": [["O", 0.7564, 0.4957, 0.3891], ["O", 0.2508, 0.7555, 0.9321], ["La", 0.8031, 0.439, 0.5734], ["La", 0.5889, 0.9759, 0.7706], ["O", 0.9345, 0.6742, 0.8755], ["Er", 0.5966, 0.1195, 0.0348], ["La", 0.306, 0.1396, 0.6095], ["La", 0.8853, 0.5804, 0.2676], ["O", 0.3944, 0.3129, 0.6596], ["O", 0.6817, 0.2852, 0.9695], ["O", 0.9117, 0.264, 0.3877], ["La", 0.3449, 0.8659, 0.0997], ["O", 0.4709, 0.4638, 0.2976], ["Er", 0.9741, 0.8971, 0.198], ["La", 0.756, 0.1498, 0.4766], ["La", 0.0665, 0.3793, 0.0706], ["O", 0.6857, 0.7992, 0.8353], ["O", 0.9609, 0.0645, 0.8362], ["O", 0.1947, 0.5327, 0.7562], ["La", 0.3053, 0.8547, 0.7709], ["La", 0.0424, 0.0127, 0.6625], ["O", 0.7288, 0.4732, 0.7706], ["O", 0.4422, 0.6847, 0.0869], ["O", 0.905, 0.0356, 0.5178], ["O", 0.6769, 0.15, 0.2074], ["O", 0.5092, 0.1444, 0.8453], ["O", 0.1587, 0.2732, 0.9139], ["O", 0.0726, 0.492, 0.2942], ["O", 0.1839, 0.7508, 0.6096], ["Er", 0.1025, 0.3684, 0.7492], ["O", 0.4607, 0.4039, 0.9242], ["O", 0.1247, 0.9845, 0.2649], ["O", 0.369, 0.6962, 0.43], ["O", 0.7255, 0.0409, 0.9093], ["La", 0.0083, 0.6569, 0.6892], ["La", 0.4795, 0.8883, 0.4669], ["O", 0.418, 0.1819, 0.4382], ["O", 0.0398, 0.8995, 0.017], ["O", 0.8817, 0.0408, 0.2734], ["La", 0.0897, 0.6923, 0.0216], ["La", 0.8156, 0.8229, 0.5004], ["O", 0.1173, 0.2365, 0.6056], ["O", 0.9552, 0.3902, 0.8751], ["La", 0.585, 0.4141, 0.1044], ["Er", 0.1014, 0.0776, 0.9665], ["La", 0.6954, 0.9392, 0.2423], ["O", 0.7927, 0.4132, 0.148], ["O", 0.9725, 0.7804, 0.3543], ["La", 0.3578, 0.5761, 0.9203], ["Er", 0.0939, 0.3732, 0.442], ["La", 0.8351, 0.2172, 0.8624], ["O", 0.4256, 0.9658, 0.6399], ["Er", 0.3003, 0.6013, 0.5999], ["La", 0.1879, 0.8319, 0.3946], ["Er", 0.8259, 0.5223, 0.9422], ["O", 0.2122, 0.0381, 0.7936], ["O", 0.4205, 0.6584, 0.7345], ["La", 0.2824, 0.5627, 0.2605], ["O", 0.7979, 0.8369, 0.0928], ["Er", 0.6064, 0.7689, 0.0113], ["La", 0.8656, 0.8808, 0.8948], ["O", 0.1733, 0.0085, 0.5011], ["La", 0.3491, 0.2233, 0.9375], ["Er", 0.4352, 0.367, 0.4707], ["La", 0.5887, 0.6089, 0.3965], ["La", 0.325, 0.1306, 0.2571], ["O", 0.9314, 0.8477, 0.6849], ["O", 0.1657, 0.2371, 0.324], ["O", 0.9648, 0.1951, 0.0602], ["Er", 0.0407, 0.1031, 0.3834], ["O", 0.467, 0.8753, 0.8929], ["La", 0.6292, 0.6462, 0.715], ["O", 0.1948, 0.7411, 0.2011], ["O", 0.4524, 0.2312, 0.1095], ["O", 0.2206, 0.514, 0.0636], ["O", 0.2684, 0.4601, 0.4658], ["Er", 0.8405, 0.2348, 0.2008], ["O", 0.5509, 0.9372, 0.1085], ["O", 0.9626, 0.5521, 0.079], ["O", 0.5707, 0.4755, 0.5627], ["O", 0.8217, 0.6402, 0.598], ["O", 0.6646, 0.9769, 0.4509], ["O", 0.3672, 0.9321, 0.3036], ["O", 0.6108, 0.7603, 0.5537], ["La", 0.5695, 0.3347, 0.7636], ["O", 0.6549, 0.584, 0.9983], ["O", 0.7331, 0.2314, 0.6606], ["O", 0.0046, 0.4604, 0.5979], ["O", 0.2722, 0.0688, 0.0579], ["O", 0.7145, 0.7457, 0.3246]]}, "structure_after_r2scan": {"lattice_angstrom": [[11.813, -0.3, 0.208], [-0.3, 11.783, -0.309], [0.208, -0.309, 10.871]], "sites_fractional": [["O", 0.7556, 0.4162, 0.339], ["O", 0.2562, 0.7552, 0.9355], ["La", 0.8144, 0.4152, 0.5529], ["La", 0.5766, 0.9879, 0.7463], ["O", 0.9293, 0.6893, 0.8894], ["Er", 0.5762, 0.1325, 0.0133], ["La", 0.3066, 0.1372, 0.6233], ["La", 0.9049, 0.5633, 0.2647], ["O", 0.3862, 0.3226, 0.6841], ["O", 0.6663, 0.3033, 0.95], ["O", 0.9305, 0.2596, 0.4225], ["La", 0.3737, 0.853, 0.0916], ["O", 0.4865, 0.4727, 0.3172], ["Er", 0.9416, 0.9307, 0.2017], ["La", 0.7991, 0.1227, 0.5196], ["La", 0.0724, 0.3794, 0.0662], ["O", 0.6714, 0.7545, 0.9037], ["O", 0.9514, 0.0611, 0.8251], ["O", 0.1923, 0.5243, 0.7653], ["La", 0.3055, 0.8555, 0.7635], ["La", 0.0423, 0.9501, 0.6724], ["O", 0.7802, 0.5253, 0.7509], ["O", 0.4532, 0.6795, 0.0997], ["O", 0.9331, 0.9973, 0.5133], ["O", 0.6915, 0.1853, 0.1732], ["O", 0.4927, 0.1551, 0.8326], ["O", 0.1524, 0.2611, 0.8889], ["O", 0.0684, 0.4664, 0.2782], ["O", 0.1329, 0.752, 0.6217], ["Er", 0.1012, 0.3653, 0.7359], ["O", 0.5209, 0.5013, 0.8651], ["O", 0.1047, 0.9839, 0.2703], ["O", 0.3249, 0.7021, 0.4316], ["O", 0.7087, 0.0473, 0.8969], ["La", 0.9587, 0.6425, 0.6843], ["La", 0.4749, 0.8415, 0.4512], ["O", 0.4073, 0.2043, 0.4416], ["O", 0.0118, 0.9142, 0.0151], ["O", 0.8477, 0.063, 0.2968], ["La", 0.0824, 0.7293, 0.0299], ["La", 0.8018, 0.8179, 0.48], ["O", 0.1313, 0.2395, 0.5806], ["O", 0.9565, 0.3903, 0.8604], ["La", 0.6322, 0.3814, 0.1531], ["Er", 0.099, 0.0829, 0.9598], ["La", 0.6615, 0.9912, 0.2533], ["O", 0.8536, 0.3785, 0.1008], ["O", 0.9465, 0.7742, 0.2957], ["La", 0.346, 0.5748, 0.9009], ["Er", 0.1097, 0.3692, 0.431], ["La", 0.8433, 0.2176, 0.8983], ["O", 0.4199, 0.9619, 0.6218], ["Er", 0.254, 0.611, 0.5961], ["La", 0.1767, 0.8346, 0.3752], ["Er", 0.8471, 0.5204, 0.9488], ["O", 0.1966, 0.0178, 0.79], ["O", 0.3928, 0.6696, 0.7053], ["La", 0.3154, 0.5625, 0.2499], ["O", 0.7696, 0.8761, 0.1179], ["Er", 0.6396, 0.7225, 0.0979], ["La", 0.8307, 0.8815, 0.9033], ["O", 0.1764, 0.0067, 0.515], ["La", 0.3398, 0.2646, 0.9502], ["Er", 0.4263, 0.3781, 0.494], ["La", 0.63, 0.5827, 0.4014], ["La", 0.3355, 0.1281, 0.2501], ["O", 0.8679, 0.8191, 0.6779], ["O", 0.1747, 0.2318, 0.3125], ["O", 0.9755, 0.1847, 0.0775], ["Er", 0.0704, 0.1111, 0.4144], ["O", 0.4582, 0.9038, 0.8791], ["La", 0.6135, 0.6385, 0.7393], ["O", 0.2141, 0.7228, 0.1934], ["O", 0.4618, 0.2532, 0.1127], ["O", 0.2713, 0.4496, 0.0565], ["O", 0.2709, 0.4648, 0.4651], ["Er", 0.8597, 0.2416, 0.2295], ["O", 0.5108, 0.0044, 0.1338], ["O", 0.9939, 0.5599, 0.0664], ["O", 0.5918, 0.4583, 0.5675], ["O", 0.8313, 0.6162, 0.4852], ["O", 0.6639, 0.9781, 0.4873], ["O", 0.3539, 0.9234, 0.3096], ["O", 0.6178, 0.7368, 0.5551], ["La", 0.5798, 0.3373, 0.7627], ["O", 0.729, 0.575, 0.1192], ["O", 0.753, 0.2521, 0.6778], ["O", 0.0137, 0.4608, 0.5867], ["O", 0.262, 0.1118, 0.0479], ["O", 0.6201, 0.7761, 0.2995]]}, "run_times": ["r²SCAN and HSE06 on the channel's crystal in our DFT code (8 atoms): 26 s on 16 vCPUs (Intel Xeon).", "melt, quench and vibrations of the glass with PET-MAD, 6 runs (90 atoms): 1,551 to 2,397 s each on 4 vCPUs (AMD EPYC).", "r²SCAN relaxation of the glass in our DFT code, 6 runs (90 atoms): 178 to 2,079 s each on 16 vCPUs (AMD EPYC, Intel Xeon).", "levels of the glass in our DFT code, once with HSE06 and twice with dielectric-dependent PBE0, 6 runs (90 atoms): 244 to 489 s each on 16 vCPUs (AMD EPYC, Intel Xeon).", "melt and quench of the insulator on the channel with PET-MAD, 10 runs (204 atoms): 689 to 1,057 s each on 16 vCPUs (AMD EPYC, Intel Xeon).", "r²SCAN relaxation of the stack in our DFT code, 10 runs (204 atoms): 182 to 595 s each on 16 vCPUs (AMD EPYC, Intel Xeon)."]}